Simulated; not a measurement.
{"formula": "Ba4PdAg", "space_group": "C2/c", "property": "electric field gradients and quadrupole couplings", "method": {"name": "r²SCAN+rVV10", "program": "our DFT code", "known_error": "These runs use our DFT code's usual PAW data, as the ground state did."}, "notes": ["The gradients are for atoms at rest. Vzz is the tensor's principal value of largest size. A coupling is the size of eQVzz/h, for the isotope's tabulated quadrupole moment Q (Stone, IAEA, INDC(NDS)-0833, 2021). A site's number counts its element's sites in the structure's order.", "The gradients are those of the magnetic state, whose order, uneven filling of the orbitals or slight distortion can give a site a gradient or an asymmetry that the structure's symmetry forbids. Where it makes a site's atoms differ, the largest is given. An NQR line leaves out the hyperfine field of that order, which would split it."], "caution": "Some of these results are doubtful; see the notes after them.", "structure": {"cell": {"a": 9.487, "b": 18.262, "c": 8.008, "beta": 125.66}, "sites": [["Ba", "8f", 0.2335, 0.1869, 0.2422], ["Ba", "8f", 0.2363, 0.0547, 0.7357], ["Pd", "4e", 0, 0.0692, 0.25], ["Ag", "4e", 0, 0.5715, 0.25]], "relaxed_in": "r²SCAN+rVV10", "starting_structure": "a calculated one from the Alexandria database"}, "values": {"sites": {"Ba1": {"Vzz_1e21_V_per_m2": -4.36, "asymmetry": 0.98, "isotope": "137Ba", "quadrupole_coupling_size_MHz": 24.9, "highest_NQR_line_MHz": 14.3}, "Ba2": {"Vzz_1e21_V_per_m2": -4.16, "asymmetry": 0.44, "Vzz_axis": "along its bonds to Ag and Pd", "isotope": "137Ba", "quadrupole_coupling_size_MHz": 23.8, "highest_NQR_line_MHz": 12.3}, "Pd": {"Vzz_1e21_V_per_m2": 0.83, "asymmetry": 0.68, "isotope": "105Pd", "quadrupole_coupling_size_MHz": 13.3, "highest_NQR_line_MHz": 3.7}, "Ag": {"Vzz_1e21_V_per_m2": 1.82, "asymmetry": 0.51}}}, "ground_state": {"method": "r²SCAN+rVV10", "program": "our DFT code", "energy_above_hull_meV_per_atom": 56, "magnetic_order": "ferromagnetic", "kind_of_order_is_decided_in_this_method": false}, "notes_on_the_results": {"notes": ["The gradient at Pd is what is left of large parts that cancel. In our repeats of gradients over 0.3 × 10²¹ V/m² that passed our other checks, our DFT code's and VASP's sizes differed by over a quarter at 3 of 36 sites of Pd.", "At Pd and Ag, a coarser mesh of k-points may change the gradient by up to a quarter, or by 0.04 × 10²¹ V/m² where it is small.", "Where the asymmetry is near 1, Vzz's sign and axis say little.", "The remaining notes are on the crystal's structure and ground state.", "The magnetic order is undecided, since no order with opposed spins was tried. DFT often gives a metal weak moments that the real one lacks, so this one's may not be real."]}, "run_times": {"this_property": ["Our DFT code, r²SCAN+rVV10 single point with electric field gradients (12 atoms, 384 k-points, spin-polarised): 5.9 min on 16 vCPUs (Intel Xeon).", "Our DFT code, r²SCAN+rVV10 single point with electric field gradients on a coarser k-mesh as a check (12 atoms, 162 k-points, spin-polarised): 3.5 min on 16 vCPUs (Intel Xeon).", "Together these used 2.5 vCPU-hours."]}}